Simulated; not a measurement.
{"series": "Light impurities in NbC, between the sites", "what_changes": "the guest", "about": "These values are gathered from the members' own records, and the series may have further members that aren't given here. A pair of members is compared in the methods that have both. The methods disagree on it if two put it in opposite orders, each by more than any stated margin, and it's otherwise too close to tell if one is within that margin. Signs are counted likewise. A percentage is null where the mean size is within the margin. Agreement between methods doesn't show that they're right.", "quantities": [{"quantity": "the static solution energy from the guest's element, in eV", "methods_and_checks": ["Calculated in VASP, in an ideal crystal, at r²SCAN's structures, which began from learned potentials' searches. The other methods are single points. We found no sound measurement for this sort of guest and host, so these values are unchecked."], "members": [{"member": "H", "note": "The guest's element is taken as H₂ gas. Its own record lists a doubt.", "r²SCAN": 1.9, "r²SCAN+rVV10": 1.89, "PBEsol": 1.9, "RPBE": 2.08}, {"member": "B", "note": "The guest's element is taken as α-rhombohedral B. Its own record lists a doubt.", "r²SCAN": 3.26, "r²SCAN+rVV10": 3.28, "PBEsol": 3.13, "RPBE": 3.11}, {"member": "N", "note": "The guest's element is taken as N₂ gas. Its own record lists a doubt.", "r²SCAN": 3.64, "r²SCAN+rVV10": 3.56, "PBEsol": 3.54, "RPBE": 4.06}, {"member": "O", "note": "The guest's element is taken as O₂ gas. In its lowest form the guest has taken a host atom's site, and pushed that atom out. Its own record lists a doubt.", "r²SCAN": 1.33, "r²SCAN+rVV10": 1.28, "PBEsol": 1.43, "RPBE": 1.82}, {"member": "F", "note": "The guest's element is taken as F₂ gas. In its lowest form the guest has taken a host atom's site, and pushed that atom out. Its own record lists a doubt.", "r²SCAN": 1.25, "r²SCAN+rVV10": 1.25, "PBEsol": 1.61, "RPBE": 1.77}, {"member": "Cl", "note": "The guest's element is taken as Cl₂ gas. In its lowest form the guest has taken a host atom's site, and pushed that atom out. Its own record lists a doubt.", "r²SCAN": 6.64, "r²SCAN+rVV10": 6.53, "PBEsol": 6.63, "RPBE": 6.98}], "agreement": {"margin": 0.03, "all methods": {"on_each_member's_sign": {"agree": 6, "disagree": 0}, "on_each_pair's_order": {"agree": 14, "disagree": 1}}, "r²SCAN+rVV10 against r²SCAN": {"on_each_member's_sign": {"agree": 6, "disagree": 0}, "on_each_pair's_order": {"agree": 14, "disagree": 0, "too_close_to_tell": 1}, "mean_difference": -0.0383, "mean_absolute_difference_as_percent_of_the_mean_size": 1.5, "mean_absolute_difference_in_changes_between_members_as_percent_of_their_mean_size": 2.6}, "PBEsol against r²SCAN": {"on_each_member's_sign": {"agree": 6, "disagree": 0}, "on_each_pair's_order": {"agree": 14, "disagree": 1}, "mean_difference": 0.0367, "mean_absolute_difference_as_percent_of_the_mean_size": 3.9, "mean_absolute_difference_in_changes_between_members_as_percent_of_their_mean_size": 8.7}, "RPBE against r²SCAN": {"on_each_member's_sign": {"agree": 6, "disagree": 0}, "on_each_pair's_order": {"agree": 15, "disagree": 0}, "mean_difference": 0.3, "mean_absolute_difference_as_percent_of_the_mean_size": 11.7, "mean_absolute_difference_in_changes_between_members_as_percent_of_their_mean_size": 12.4}}}, {"quantity": "the static migration barrier in the easiest direction, in eV", "methods_and_checks": [{"for": ["H"], "about": "Calculated in VASP, in an ideal crystal, at r²SCAN's structures, which began from learned potentials' searches. The other methods are single points. A check against measurements of hydrogen in compounds had too few cases for a verdict."}, {"for": ["B", "N", "O"], "about": "Calculated in VASP, in an ideal crystal, at r²SCAN's structures, which began from learned potentials' searches. The other methods are single points. A check against measurements of B, C, N or O in compounds had too few cases for a verdict."}, {"for": ["F", "Cl"], "about": "Calculated in VASP, in an ideal crystal, at r²SCAN's structures, which began from learned potentials' searches. The other methods are single points. We found no sound measurement for this sort of guest and host, so these values are unchecked."}], "members": [{"member": "H", "note": "With vacancies in equilibrium, r²SCAN has at most about 10^-14 of the guests as interstitials at 400 °C. Its own record lists a doubt.", "r²SCAN": 0.54, "r²SCAN+rVV10": 0.52, "PBEsol": 0.32, "RPBE": 0.45}, {"member": "B", "note": "With vacancies in equilibrium, r²SCAN has at most about 10^-22 of the guests as interstitials at 400 °C. Its own record lists a doubt.", "r²SCAN": 1.23, "r²SCAN+rVV10": 1.26, "PBEsol": 1.49, "RPBE": 1.27}, {"member": "N", "note": "With vacancies in equilibrium, r²SCAN has at most about 10^-34 of the guests as interstitials at 400 °C. Its own record lists a doubt.", "r²SCAN": 1.06, "r²SCAN+rVV10": 1.03, "PBEsol": 1.07, "RPBE": 1.02}, {"member": "O", "note": "In its lowest form the guest has taken a host atom's site, and pushed that atom out. With vacancies in equilibrium, r²SCAN has at most about 10^-31 of the guests as interstitials at 400 °C. Its own record lists a doubt.", "r²SCAN": 1.39, "r²SCAN+rVV10": 1.35, "PBEsol": 1.39, "RPBE": 1.39}, {"member": "F", "note": "In its lowest form the guest has taken a host atom's site, and pushed that atom out. With vacancies in equilibrium, r²SCAN has at most about 10^-28 of the guests as interstitials at 400 °C. Its own record lists a doubt.", "r²SCAN": 2.11, "r²SCAN+rVV10": 2.07, "PBEsol": 2.22, "RPBE": 2.14}, {"member": "Cl", "note": "In its lowest form the guest has taken a host atom's site, and pushed that atom out. With vacancies in equilibrium, r²SCAN has at most about 10^-34 of the guests as interstitials at 400 °C. Its own record lists a doubt.", "r²SCAN": 4.18, "r²SCAN+rVV10": 4.17, "PBEsol": 4.06, "RPBE": 3.96}], "agreement": {"margin": 0.03, "all methods": {"on_each_member's_sign": {"agree": 6, "disagree": 0}, "on_each_pair's_order": {"agree": 14, "disagree": 1}}, "r²SCAN+rVV10 against r²SCAN": {"on_each_member's_sign": {"agree": 6, "disagree": 0}, "on_each_pair's_order": {"agree": 15, "disagree": 0}, "mean_difference": -0.0183, "mean_absolute_difference_as_percent_of_the_mean_size": 1.6, "mean_absolute_difference_in_changes_between_members_as_percent_of_their_mean_size": 2.1}, "PBEsol against r²SCAN": {"on_each_member's_sign": {"agree": 6, "disagree": 0}, "on_each_pair's_order": {"agree": 14, "disagree": 1}, "mean_difference": 0.00667, "mean_absolute_difference_as_percent_of_the_mean_size": 6.9, "mean_absolute_difference_in_changes_between_members_as_percent_of_their_mean_size": 14.4}, "RPBE against r²SCAN": {"on_each_member's_sign": {"agree": 6, "disagree": 0}, "on_each_pair's_order": {"agree": 15, "disagree": 0}, "mean_difference": -0.0467, "mean_absolute_difference_as_percent_of_the_mean_size": 4.0, "mean_absolute_difference_in_changes_between_members_as_percent_of_their_mean_size": 7.9}}}, {"quantity": "log₁₀ of a lone interstitial's diffusivity in m²/s, in the fastest direction at 400 °C, by transition-state theory with the guest's own vibrations", "methods_and_checks": [{"for": ["H"], "about": "Calculated in VASP, in an ideal crystal, at r²SCAN's structures, which began from learned potentials' searches. The other methods are single points. A check against measurements of hydrogen in compounds had too few cases for a verdict."}, {"for": ["B", "N", "O"], "about": "Calculated in VASP, in an ideal crystal, at r²SCAN's structures, which began from learned potentials' searches. The other methods are single points. A check against measurements of B, C, N or O in compounds had too few cases for a verdict."}, {"for": ["F", "Cl"], "about": "Calculated in VASP, in an ideal crystal, at r²SCAN's structures, which began from learned potentials' searches. The other methods are single points. We found no sound measurement for this sort of guest and host, so these values are unchecked."}], "members": [{"member": "H", "note": "With vacancies in equilibrium, r²SCAN has at most about 10^-14 of the guests as interstitials at 400 °C. Its own record lists a doubt.", "r²SCAN": -9.8, "r²SCAN+rVV10": -9.6, "PBEsol": -8.1, "RPBE": -9.1}, {"member": "B", "note": "With vacancies in equilibrium, r²SCAN has at most about 10^-22 of the guests as interstitials at 400 °C. Its own record lists a doubt.", "r²SCAN": -16.1, "r²SCAN+rVV10": -16.4, "PBEsol": -18.1, "RPBE": -16.5}, {"member": "N", "note": "With vacancies in equilibrium, r²SCAN has at most about 10^-34 of the guests as interstitials at 400 °C. Its own record lists a doubt.", "r²SCAN": -15.2, "r²SCAN+rVV10": -15.0, "PBEsol": -15.7, "RPBE": -15.2}, {"member": "O", "note": "In its lowest form the guest has taken a host atom's site, and pushed that atom out. With vacancies in equilibrium, r²SCAN has at most about 10^-31 of the guests as interstitials at 400 °C. Its own record lists a doubt.", "r²SCAN": -18.5, "r²SCAN+rVV10": -18.1, "PBEsol": -18.4, "RPBE": -18.4}, {"member": "F", "note": "In its lowest form the guest has taken a host atom's site, and pushed that atom out. With vacancies in equilibrium, r²SCAN has at most about 10^-28 of the guests as interstitials at 400 °C. Its own record lists a doubt.", "r²SCAN": -24.1, "r²SCAN+rVV10": -23.9, "PBEsol": -24.9, "RPBE": -24.4}, {"member": "Cl", "note": "In its lowest form the guest has taken a host atom's site, and pushed that atom out. With vacancies in equilibrium, r²SCAN has at most about 10^-34 of the guests as interstitials at 400 °C. Its own record lists a doubt.", "r²SCAN": -39.3, "r²SCAN+rVV10": -39.2, "PBEsol": -38.3, "RPBE": -37.5}], "agreement": {"margin": 0.3, "all methods": {"on_each_member's_sign": {"agree": 6, "disagree": 0}, "on_each_pair's_order": {"agree": 14, "disagree": 0, "too_close_to_tell": 1}}, "r²SCAN+rVV10 against r²SCAN": {"on_each_member's_sign": {"agree": 6, "disagree": 0}, "on_each_pair's_order": {"agree": 15, "disagree": 0}, "mean_difference": 0.133, "mean_absolute_difference_as_percent_of_the_mean_size": 1.1, "mean_absolute_difference_in_changes_between_members_as_percent_of_their_mean_size": 2.2}, "PBEsol against r²SCAN": {"on_each_member's_sign": {"agree": 6, "disagree": 0}, "on_each_pair's_order": {"agree": 14, "disagree": 0, "too_close_to_tell": 1}, "mean_difference": -0.0833, "mean_absolute_difference_as_percent_of_the_mean_size": 5.0, "mean_absolute_difference_in_changes_between_members_as_percent_of_their_mean_size": 13.9}, "RPBE against r²SCAN": {"on_each_member's_sign": {"agree": 6, "disagree": 0}, "on_each_pair's_order": {"agree": 15, "disagree": 0}, "mean_difference": 0.317, "mean_absolute_difference_as_percent_of_the_mean_size": 2.7, "mean_absolute_difference_in_changes_between_members_as_percent_of_their_mean_size": 8.0}}}]}